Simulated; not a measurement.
{"material": "amorphous Ta₃₅Te₆₅ oxide", "nominal_atomic_percent": {"O": 68.5, "Ta": 11.02, "Te": 20.47}, "how_its_cells_were_made": "The learned potential PET-MAD-S 1.6 cooled 6 melts of about 100 atoms (starting temperature 4100 to 4300 K) at 90 to 95 K/ps, with its pressure corrected to DFT's, to 45% of their starting temperature, and then to 300 K in a few ps. VASP, in r²SCAN+rVV10 without spin, then relaxed each glass's atoms and volume at 0 K. Springs kept the hot anions from pairing. So fast a quench leaves more disorder than a real glass has, and the composition may really crystallise or unmix.", "cell": "Number 3 of 6. One cell's values scatter about the glass's.", "atoms_in_the_cell": {"O": 70, "Ta": 12, "Te": 20}, "structure": {"method": "A learned potential's quench, last relaxed in r²SCAN+rVV10 by our DFT code.", "cubic_cell_side_angstrom": 11.538, "positions_angstrom": {"O": [[0.68, 2.35, 4.68], [2.42, 0.31, 7.9], [11.52, 0.47, 8.77], [6.85, 10.39, 7.95], [0.7, 11.45, 4.04], [3.55, 3.89, 11.34], [7.08, 7.0, 5.32], [4.53, 10.62, 0.82], [8.2, 3.63, 10.62], [7.78, 1.39, 9.88], [11.26, 4.75, 2.93], [2.15, 3.54, 3.44], [9.25, 2.64, 2.6], [9.17, 1.17, 5.41], [11.44, 6.62, 8.37], [7.63, 6.27, 10.66], [1.69, 5.99, 4.04], [3.18, 2.34, 1.78], [6.22, 3.82, 8.48], [4.11, 6.94, 7.83], [7.52, 4.47, 3.95], [5.48, 7.67, 10.21], [2.45, 9.36, 3.85], [8.98, 8.24, 1.81], [4.08, 8.08, 1.21], [5.64, 4.81, 6.04], [2.94, 4.88, 6.09], [10.18, 6.95, 10.73], [5.17, 0.46, 9.33], [4.17, 2.62, 6.7], [6.75, 8.83, 0.72], [3.72, 2.5, 9.22], [2.29, 11.42, 1.96], [5.75, 2.59, 11.5], [5.18, 9.18, 5.5], [4.92, 4.35, 3.07], [1.45, 6.2, 10.47], [4.62, 10.25, 3.24], [1.24, 4.24, 0.86], [3.18, 0.68, 4.35], [4.34, 6.69, 4.44], [10.59, 9.64, 0.69], [10.12, 3.97, 4.96], [4.73, 0.04, 6.4], [9.36, 0.3, 1.14], [0.2, 1.56, 2.05], [9.35, 6.49, 3.8], [9.63, 2.69, 7.86], [0.31, 5.38, 6.18], [6.64, 6.79, 2.83], [11.51, 10.67, 6.46], [4.43, 9.58, 8.78], [11.09, 9.08, 3.44], [7.33, 10.49, 2.57], [2.31, 9.98, 6.16], [10.84, 4.24, 10.59], [8.23, 7.59, 8.11], [1.47, 8.83, 1.36], [1.54, 10.55, 10.1], [0.18, 8.08, 5.87], [1.58, 1.77, 10.8], [9.21, 11.52, 7.58], [8.45, 9.93, 10.55], [6.86, 0.04, 0.33], [1.96, 8.62, 8.34], [9.11, 5.1, 1.34], [11.06, 9.29, 8.68], [8.04, 9.42, 5.89], [8.61, 4.94, 8.57], [7.1, 1.71, 7.36]], "Ta": [[5.85, 5.42, 4.19], [3.87, 10.47, 5.11], [4.06, 1.09, 7.86], [1.88, 1.49, 3.25], [9.31, 4.47, 3.36], [9.29, 5.24, 11.09], [7.89, 2.95, 8.65], [0.72, 9.82, 4.84], [0.55, 4.29, 4.5], [3.05, 9.73, 1.93], [8.5, 9.96, 0.77], [1.1, 10.31, 8.03]], "Te": [[3.84, 2.01, 11.09], [11.17, 8.2, 1.76], [2.75, 6.66, 5.44], [8.05, 7.86, 3.61], [0.13, 7.83, 9.86], [7.52, 1.97, 0.14], [7.19, 6.21, 8.8], [7.69, 0.14, 6.4], [10.11, 0.96, 2.77], [0.36, 0.36, 10.66], [10.64, 6.75, 6.63], [5.77, 11.43, 2.06], [6.66, 8.41, 6.63], [4.43, 4.36, 7.42], [1.22, 4.33, 10.5], [5.7, 7.32, 0.6], [3.02, 4.3, 1.83], [3.6, 7.91, 9.31], [6.06, 10.33, 9.65], [10.49, 1.28, 6.87]]}}, "density": {"method": "The volume that VASP's r²SCAN+rVV10 gave after the learned potential's quench.", "known_error": "It was 4% from the measured density (root mean square) in 45 oxide glasses and dense films.", "g_per_cm3": 6.32}, "thermal_conductivity": {"method": "Calculated by the harmonic theory of Allen and Feldman, in r²SCAN+rVV10 without spin, by our plane-wave PAW DFT code. That relaxed the cell's atoms again at its volume, to 0.003 eV/Å, and found its force constants by perturbation theory, at 500 eV and Γ. They were interpolated to 4×4×4 wavevectors, with the long-ranged forces of the Born charges. A mode's diffusivity sums its couplings to the others by the heat flux, and we gave that sum's delta function a Gaussian's standard deviation of 0.98 meV, which is four spacings of the lower half of the modes. The modes have Bose–Einstein statistics, and the structure is frozen at every temperature. Anharmonicity, the long free paths of sound waves, any electrons' heat and a film's interfaces are left out.", "known_error": "It usually reads low, and it failed its check on films. For about 55 bulk oxide glasses at room temperature, it gave a median 0.8 of the measured value, and 0.65 to 1.1 for eight in ten. About a quarter of those were measured as diffusivities, which we multiplied by our own heat capacities. For 19 oxide and nitride films the median was 0.8 too, but that range was 0.5 to 1.6, and it predicted the changes between one laboratory's films no better than assuming none. In–Zn and In–Ga–Zn oxides read 0.45 to 0.75, and no oxide of Hf or Zr could be checked. Other temperatures are nearly unchecked, and the cold values can be much lower still, as Si₃N₄'s was at 100 K.", "at_300_k_w_per_m_k": 0.573, "along_x_y_and_z_at_300_k_w_per_m_k": [0.614, 0.574, 0.532], "by_temperature_w_per_m_k": {"100 K": 0.306, "150 K": 0.407, "200 K": 0.48, "250 K": 0.534, "300 K": 0.573, "400 K": 0.624, "500 K": 0.654, "600 K": 0.672}}, "dielectric_response": {"method": "Perturbation theory in r²SCAN+rVV10 by our DFT code, on a shifted 2×2×2 mesh, with the ions' part from the harmonic modes at Γ. One soft mode can dominate that part in a cell.", "known_error": "These weren't themselves checked against measurements. In 356 oxide cells both constants were a median 2% above those of a method in VASP, whose static constant erred by about 25% against measured oxides. That one was 1.6 to 1.8 times too high for five of nine films with much La or Zr, and only 0.4 to 0.6 of the four highest measured constants, those of Nb₂O₅, SrTa₂O₆, LaLuO₃ and a bismuth borate.", "electronic_dielectric_constant": 4.48, "static_dielectric_constant": 20.6, "mean_born_charges_e": {"O": -2.33, "Ta": 6.2, "Te": 4.45}}, "run_times": ["r²SCAN+rVV10 relaxation, perturbation theory with a field and Allen–Feldman sums in our DFT code (102 atoms): 717 s on 16 vCPUs (AMD EPYC)."]}